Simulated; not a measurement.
{"formula": "Rb3PaSn2S6", "space_group": "C2/m", "property": "relaxed structure and formation energy", "method": {"name": "r²SCAN+rVV10", "program": "dft", "known_error": "On compounds of Pa to Cm in our tests, with or without rVV10, it missed over 50 measured formation enthalpies by 0.07 to 0.08 eV per atom and 147 volumes by 2.2% on average. Its competing phases and elements may have used any of our builds. Put on one zero, their energies agreed within 0.13 meV per atom in nine of ten, but about one magnetic run in fifty ended in another state."}, "notes": ["A learned potential took the relaxation's first steps, and DFT finished it. No distortion of lower symmetry was looked for, except any that an order of spins or orbitals brings, so the crystal may be unstable against one.", "The values with spin–orbit coupling rest on a further run, with no atom moved. All the others leave it out. With Pa to Cm we haven't tested the coupling's effect on the formation energy against measurement, and it can differ much between functionals and between programs.", "The hull is built from a list of measured and predicted phases of these elements, in the same method. Most of those were relaxed by a learned potential and then loosely by DFT, which in a few left the potential's cell as it was.", "In our tests the cohesive energies of Th to Cm missed by up to 1 eV per atom.", "A label such as Rb1 counts that element's sites, in the structure's order.", "Our list of phases has no other structure of this formula, so none was compared.", "Few compounds of Pa have been made, so a missing competing phase is likelier than usual.", "Protactinium has no stable isotope, so this crystal is radioactive.", "The gap in r²SCAN+rVV10 is typically 20 to 30% too narrow, by our tests.", "With spin–orbit coupling a gap in r²SCAN+rVV10 is usually too narrow, so it needn't be nearer the real one than the gap without."], "values": {"formation_energy_eV_per_atom": -1.327, "energy_above_hull_meV_per_atom": 0, "cohesive_energy_eV_per_atom": 4.22, "band_gap_eV": 1.3, "gap_is_direct": false, "least_direct_gap_eV": 1.32, "density_g_per_cm3": 4.48, "volume_Å3_per_atom": 28.33, "magnetic_order": "none", "formation_energy_with_spin_orbit_eV_per_atom": -1.328, "band_gap_with_spin_orbit_eV": 1.14, "least_direct_gap_with_spin_orbit_eV": 1.21, "dimensions_of_bonding": 3, "is_polar": false, "nearest_neighbours_Å": {"Pa–S": 2.67, "Sn–S": 2.9, "Rb–S": 3.27}, "neighbours": {"Rb1": "6 S (4 at 3.27 and 2 at 3.44 Å) [RbS₆ octahedron, angles 73 to 107°]", "Rb2": "6 S (2 at 3.27, 2 at 3.32 and 2 at 3.38 Å) [RbS₆ octahedron, angles 72 to 104°]", "Pa": "6 S at 2.67 Å [PaS₆ octahedron, angles 86 to 94°]", "Sn": "6 S (2 at 2.90 and 4 at 2.91 Å) [SnS₆ octahedron, angles 78 to 98°]", "S1": "1 Pa at 2.67 Å, 2 Sn at 2.91 Å and 3 Rb (2 at 3.32 and 1 at 3.44 Å)", "S2": "1 Pa at 2.67 Å, 2 Sn at 2.90 and 2.91 Å and 3 Rb (2 at 3.27 and 1 at 3.38 Å)"}, "lowest_mixture_of_other_formulas": [{"formula": "Rb3PaS4", "space_group": "P2/c", "share_of_atoms": 0.667, "formation_energy_eV_per_atom": -1.719, "structure_is_by_analogy": true}, {"formula": "SnS", "space_group": "Pnma", "share_of_atoms": 0.333, "formation_energy_eV_per_atom": -0.522, "structure_is_from": "the Materials Project"}], "energy_above_that_mixture_meV_per_atom": -7}, "structure": {"cell": {"a": 7.285, "b": 12.579, "c": 7.798, "beta": 107.92}, "sites": [["Rb", "2a", 0, 0, 0], ["Rb", "4g", 0, 0.3233, 0], ["Pa", "2d", 0, 0.5, 0.5], ["Sn", "4h", 0, 0.1654, 0.5], ["S", "4i", 0.2586, 0, 0.6979], ["S", "8j", 0.2186, 0.3456, 0.6937]], "relaxed_in": "r²SCAN+rVV10", "before_relaxation": {"source": "a calculated one from the Alexandria database", "space_group": "C2/m", "cell": {"a": 7.361, "b": 12.731, "c": 7.91, "beta": 107.99}, "sites": [["Rb", "2a", 0, 0, 0], ["Rb", "4g", 0, 0.3252, 0], ["Pa", "2d", 0, 0.5, 0.5], ["Sn", "4h", 0, 0.1655, 0.5], ["S", "4i", 0.2594, 0, 0.6947], ["S", "8j", 0.2173, 0.3467, 0.6924]]}}, "notes_on_the_results": {"notes": ["Through its 6 S, Pa shares edges with 6 Sn. Through its 6 S, Sn shares edges with 3 Pa and 3 Sn. That count leaves out Rb.", "The formation energy is relative to bcc Rb, tetragonal Pa, grey Sn and orthorhombic S₈.", "The relaxed crystal is itself among the listed phases, one from Alexandria.", "No moments survive from a start with parallel spins.", "The band gap is indirect, from the zone-boundary point k = (0, 0, 0.5) to the zone-boundary point k = (0, 1, 0.5). The least direct gap lies at the zone-boundary point k = (0, 0, 0.5). Here k is in the reciprocal axes of the conventional cell."]}, "run_times": {"relaxation_and_ground_state": ["The learned potential PET-MAD, first guess at the structure, which DFT may not use (12 atoms): 12 s on 4 vCPUs (AMD EPYC).", "r²SCAN+rVV10 single point, 2 runs (12 atoms): 13 s (3×3×3 k-mesh) and 17 s (30 k-points, spin-polarised) on 4 vCPUs (Intel Xeon).", "r²SCAN+rVV10 relaxation, 2 runs (12 atoms): 10 s (30 k-points, 8 steps) and 16 s (5×5×5 k-mesh, 2 steps) on 16 vCPUs.", "r²SCAN+rVV10 single point with band energies, 2 runs (12 atoms, 30 k-points): 8 s (bands at 70 k-points) and 10 s (bands at 33 k-points) on 16 vCPUs.", "r²SCAN+rVV10 single point with band energies (12 atoms, 30 k-points, bands at 15 k-points): 14 s on 4 vCPUs (Intel Xeon).", "r²SCAN+rVV10+SOC single point with band energies, 2 runs (12 atoms, 3×3×3 k-mesh): 15 s (with a search for the band edges over many further k-points) and 18 s (bands at 8 k-points) on 16 vCPUs (Intel Xeon).", "Together these used 24 vCPU-minutes."]}}